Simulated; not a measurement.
{"formula": "Cs3RbMn2I8", "space_group": "P-3m1", "property": "magnetic ground state among collinear orders", "method": {"name": "r²SCAN+U+rVV10 (U = 1.7 eV on Mn)", "program": "dft", "known_error": "On oxides and halides with a U in our tests, it told rightly whether a magnet has a net moment or is an antiferromagnet in 158 of 184, missed measured ordered moments by 0.3 μB on average, and gave an order to 10 of 11 that really have none. Its competing phases and elements may have used any of our builds. Put on one zero, their energies agreed within 0.13 meV per atom in nine of ten, but about one magnetic run in fifty ended in another state."}, "notes": ["The moments are spins alone, and a site's is that within a sphere whose radius is about 0.4 of its atom's shortest bond.", "The values with spin–orbit coupling rest on a further run, with no atom moved and the spins started along c. All the others leave it out.", "In our tests on five chlorides and bromides, the gap in r²SCAN with a U was up to 1.5 eV too narrow.", "With spin–orbit coupling a gap in r²SCAN+U+rVV10 is usually too narrow, so it needn't be nearer the real one than the gap without."], "caution": "Some of these results are doubtful; see the notes after them.", "values": {"magnetic_order": "antiferromagnetic", "kind_of_order_is_decided_in_this_method": true, "net_moment_μB_per_formula_unit": 0.0, "site_moments_μB": {"Mn": [4.47, -4.47]}, "with_spin_orbit": {"sizes_of_spin_moments_μB": {"Mn": 4.47}}, "without_it_on_the_same_k_points": {"sizes_of_spin_moments_μB": {"Mn": 4.47}}, "list_of_orders": [{"order": "the ground state's order (spins opposed in 2/3 of the Mn–Mn pairs at 6.33 Å and 2/3 at 8.52 Å)", "energy_meV_per_magnetic_atom": -0.6}, {"order": "spins opposed in 1/3 of the Mn–Mn pairs at 6.33 Å and 2/3 at 8.52 Å", "energy_meV_per_magnetic_atom": -0.6}, {"order": "spins opposed in 2/3 of the Mn–Mn pairs at 6.33 Å and 1/3 at 8.52 Å", "energy_meV_per_magnetic_atom": -0.6}, {"order": "spins opposed in 1/3 of the Mn–Mn pairs at 6.33 Å and 1/3 at 8.52 Å", "energy_meV_per_magnetic_atom": -0.6}, {"order": "spins opposed in all of the Mn–Mn pairs at 6.33 Å and all at 8.52 Å", "energy_meV_per_magnetic_atom": -0.4}, {"order": "parallel spins", "energy_meV_per_magnetic_atom": 0}]}, "structure": {"cell": {"a": 8.604, "c": 10.833}, "sites": [["Cs", "1a", 0, 0, 0], ["Cs", "2d", "1/3", "2/3", 0.4013], ["Rb", "1b", 0, 0, 0.5], ["Mn", "2d", "1/3", "2/3", 0.8192], ["I", "2d", "1/3", "2/3", 0.0629], ["I", "6i", 0.1696, 0.8304, 0.7096]], "relaxed_in": "r²SCAN+U+rVV10 (U = 1.7 eV on Mn)", "starting_structure": "a calculated one from the Alexandria database"}, "ground_state": {"method": "r²SCAN+U+rVV10", "program": "dft", "energy_above_hull_meV_per_atom": 75}, "notes_on_the_results": {"notes": ["By their coarse meshes of k-points, the list's energies can be several meV off.", "The lowest orders that were compared lie within 1 meV per magnetic atom of each other, so in this method the crystal would order only below about 10 K, if at all, unless other pairs of spins couple more strongly.", "Spins are opposed in 2/3 of the Mn–Mn pairs at 6.33 Å and in 2/3 at 8.52 Å. The spins form alternating (102) layers, 4.4 Å apart. With its spins parallel, the net moment is 10.00 μB per formula unit, which counts the spin outside the spheres too.", "This is the lowest state found from eight collinear starts. The list's distances and energies, per Mn, are from rougher runs with fewer k-points, on the structure relaxed from parallel spins. With the full k-points, and relaxed only where that promised a gain, this state lies 0.6 meV per Mn below parallel spins. Relaxing this order promised next to no gain, so its structure is the one to which the parallel start relaxed. The list leaves out further states, from −0.3 up.", "The ground state's band edges weren't searched for again with spin–orbit coupling, so its gap with that may be too wide."]}}